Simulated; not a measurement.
{"material": "amorphous Sb₁₇Te₅₁Se₃₂", "nominal_atomic_percent": {"Sb": 17.0, "Se": 32.0, "Te": 51.0}, "how_its_cells_were_made": "A learned potential (a NEP) cooled 6 melts of about 100 atoms (starting temperature 1200 K) at 0.7 K/ps, under 0.3 GPa, and another, PET-MAD, annealed them. VASP, in r²SCAN+rVV10 without spin, then relaxed each glass's atoms and volume at 0 K. The melts were cooled under a load, which was chosen to bring six trial glasses near their measured densities. So fast a quench leaves more disorder than a real glass has, and the composition may really crystallise or unmix.", "cell": "Number 1 of 6. One cell's values scatter about the glass's.", "atoms_in_the_cell": {"Sb": 16, "Se": 31, "Te": 49}, "structure": {"method": "A learned potential's quench, last relaxed in r²SCAN+rVV10 by our DFT code.", "cubic_cell_side_angstrom": 14.773, "positions_angstrom": {"Sb": [[14.72, 10.43, 11.85], [11.11, 14.36, 9.85], [8.27, 13.92, 0.05], [7.5, 5.64, 2.17], [11.35, 8.35, 11.59], [5.22, 13.69, 11.03], [1.9, 13.79, 2.87], [13.3, 7.26, 14.6], [9.22, 4.2, 10.84], [14.23, 1.94, 1.69], [7.43, 0.65, 3.97], [12.78, 2.91, 9.27], [9.66, 3.79, 6.31], [10.27, 2.91, 2.53], [13.05, 1.8, 5.49], [5.5, 5.42, 11.98]], "Se": [[9.7, 5.15, 3.93], [1.6, 6.58, 11.38], [12.93, 4.02, 6.9], [13.27, 0.5, 8.42], [12.39, 12.27, 10.87], [13.48, 8.86, 10.12], [13.15, 3.61, 3.42], [10.59, 4.12, 0.16], [6.96, 7.58, 11.96], [12.08, 6.09, 12.57], [5.33, 13.24, 13.61], [5.29, 10.75, 10.58], [1.43, 13.2, 5.37], [6.77, 4.05, 13.79], [6.92, 4.88, 9.83], [4.06, 10.61, 6.33], [3.87, 1.39, 5.73], [7.64, 2.39, 2.04], [8.43, 8.83, 8.81], [7.71, 8.08, 3.22], [12.54, 9.57, 13.76], [9.66, 2.39, 8.99], [11.3, 6.75, 1.45], [4.89, 1.63, 11.3], [10.27, 13.36, 7.58], [10.45, 1.41, 5.38], [14.29, 13.09, 1.98], [9.48, 11.63, 14.3], [1.24, 1.48, 3.48], [7.19, 13.25, 2.31], [4.82, 0.36, 3.84]], "Te": [[9.13, 6.69, 7.31], [3.47, 3.86, 1.78], [8.43, 13.51, 11.34], [2.72, 10.6, 1.17], [7.67, 10.2, 6.82], [6.32, 8.75, 14.14], [4.54, 14.63, 7.67], [4.1, 4.46, 8.16], [10.54, 12.99, 3.32], [12.15, 13.44, 13.19], [14.29, 9.15, 2.7], [1.57, 3.73, 7.37], [10.88, 0.06, 1.14], [1.68, 10.59, 5.36], [9.98, 10.5, 1.76], [1.72, 12.83, 13.45], [1.44, 7.13, 2.56], [7.69, 13.36, 7.57], [12.42, 7.73, 4.16], [1.31, 7.6, 9.08], [14.37, 0.39, 13.18], [2.17, 13.54, 10.78], [7.53, 1.87, 12.66], [5.02, 9.48, 2.43], [1.88, 10.93, 9.7], [0.64, 3.6, 10.16], [10.36, 2.05, 13.41], [13.73, 3.15, 12.7], [11.89, 10.47, 7.33], [0.99, 5.49, 4.94], [4.81, 6.27, 0.55], [6.88, 3.01, 6.1], [5.43, 11.48, 4.29], [13.17, 12.92, 4.3], [7.77, 10.78, 11.07], [6.59, 7.43, 5.55], [4.16, 1.52, 0.47], [3.94, 7.23, 8.06], [10.97, 6.07, 9.38], [0.92, 3.89, 0.09], [10.09, 10.06, 5.32], [7.03, 1.2, 8.48], [2.83, 7.6, 5.13], [2.92, 2.25, 12.86], [1.83, 8.49, 13.14], [5.67, 5.06, 4.33], [13.32, 8.09, 6.74], [3.99, 10.81, 13.3], [9.21, 7.91, 0.39]]}}, "density": {"method": "The volume that VASP's r²SCAN+rVV10 gave after the learned potential's quench.", "known_error": "It was about 4% under the measured density in 32 chalcogenide glasses and films.", "g_per_cm3": 5.48}, "thermal_conductivity": {"method": "Calculated by the harmonic theory of Allen and Feldman, in r²SCAN+rVV10 without spin, by our plane-wave PAW DFT code. That relaxed the cell's atoms again at its volume, to 0.003 eV/Å, and found its force constants by perturbation theory, at 300 eV and Γ. They were interpolated to 4×4×4 wavevectors, with the long-ranged forces of the Born charges. A mode's diffusivity sums its couplings to the others by the heat flux, and we gave that sum's delta function a Gaussian's standard deviation of 0.3 meV, which is four spacings of the lower half of the modes. The modes have Bose–Einstein statistics, and the structure is frozen at every temperature. Anharmonicity, the long free paths of sound waves, any electrons' heat and a film's interfaces are left out.", "known_error": "It usually reads low, and it failed its check on changes. For about 35 chalcogenide glasses and films at room temperature, it gave a median of about 0.75 of the measured value, and 0.6 to 1.15 for eight in ten. Most bulk selenides read about 0.7, as did Ge₂Sb₂Te₅, the best-measured film, while one laboratory's films and two Te-rich glasses mostly read high. It followed the changes among bulk Ge–Ga–Se glasses, but among like tellurides it did worse than assuming none. Other temperatures are unchecked, and many such glasses soften or crystallise below 600 K.", "cautions": ["Some of these results are doubtful; see the notes after them."], "at_300_k_w_per_m_k": 0.167, "along_x_y_and_z_at_300_k_w_per_m_k": [0.163, 0.175, 0.163], "by_temperature_w_per_m_k": {"100 K": 0.156, "150 K": 0.163, "200 K": 0.165, "250 K": 0.166, "300 K": 0.167, "400 K": 0.168, "500 K": 0.168, "600 K": 0.168}, "notes_on_the_results": {"cautions": ["In this cell, some interpolated modes away from Γ are imaginary, and are left out.", "In this cell, halving or doubling the Gaussian changes the value at 100 K by 10%."]}}, "dielectric_response": {"method": "Perturbation theory in r²SCAN+rVV10 by our DFT code, on one shifted k-point, with the ions' part from the harmonic modes at Γ. One soft mode can dominate that part in a cell.", "known_error": "These weren't checked against measurements, and defect levels in a quenched cell's gap can inflate them. In 99 chalcogenide cells the electronic constant was a median 6% above that of a method in VASP, and the static one 9%. In this cell, the program warned that the k-points may be too few for this response.", "electronic_dielectric_constant": 17.5, "static_dielectric_constant": 55.3, "mean_born_charges_e": {"Sb": 3.83, "Se": -1.98, "Te": 0.0}}, "run_times": ["r²SCAN+rVV10 relaxation, perturbation theory with a field and Allen–Feldman sums in our DFT code (96 atoms): 1,229 s on 16 vCPUs (AMD EPYC)."]}